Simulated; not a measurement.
{"formula": "La2IrB10", "space_group": "Pbam", "property": "relaxed structure and formation energy", "method": {"name": "r²SCAN", "program": "dft", "known_error": "On alloys and other crystals with few anions or none in our tests, it missed measured formation enthalpies by 0.05 eV per atom and volumes by 1.5% on average. Its competing phases and elements may have used one too. Put on one zero, their energies agreed within 0.13 meV per atom in nine of ten, but about one magnetic run in fifty ended in another state."}, "notes": ["A learned potential took the relaxation's first steps, and DFT finished it. No distortion of lower symmetry was looked for, except any that an order of spins or orbitals brings, so the crystal may be unstable against one.", "The values with spin–orbit coupling rest on a further run, with no atom moved. All the others leave it out.", "The hull is built from a list of measured and predicted phases of these elements, in the same method. Most of those were relaxed by a learned potential and then loosely by DFT, which in a few left the potential's cell as it was.", "In our tests the cohesive energies of 22 transition metals missed by 0.4 eV per atom on average, and a compound carries its elements' errors in proportion.", "The states at the Fermi level are averaged over about 0.1 eV.", "A label such as B1 counts that element's sites, in the structure's order.", "The formation energy is relative to double hcp La, fcc Ir and α-rhombohedral B.", "Our list of phases has no other structure of this formula, so none was compared."], "structure": {"cell": {"a": 5.779, "b": 11.531, "c": 4.252}, "sites": [["La", "4g", 0.2094, 0.3664, 0], ["Ir", "2b", 0, 0, 0.5], ["B", "4h", 0.0553, 0.1924, 0.5], ["B", "4h", 0.1201, 0.5435, 0.5], ["B", "4h", 0.1395, 0.6967, 0.5], ["B", "8i", 0.2167, 0.1176, 0.201]], "relaxed_in": "r²SCAN", "before_relaxation": {"source": "a calculated one from the Alexandria database", "space_group": "Pbam", "cell": {"a": 5.789, "b": 11.542, "c": 4.252}, "sites": [["La", "4g", 0.2084, 0.3662, 0], ["Ir", "2b", 0, 0, 0.5], ["B", "4h", 0.056, 0.1929, 0.5], ["B", "4h", 0.1194, 0.5435, 0.5], ["B", "4h", 0.1387, 0.6968, 0.5], ["B", "8i", 0.2176, 0.1181, 0.2005]]}}, "values": {"formation_energy_eV_per_atom": -0.678, "energy_above_hull_meV_per_atom": 0, "cohesive_energy_eV_per_atom": 6.59, "band_gap_eV": 0.0, "states_at_fermi_level_per_eV_per_atom": 0.16, "unenhanced_sommerfeld_coefficient_mJ_per_K2_per_mol_of_atoms": 0.37, "density_g_per_cm3": 6.78, "volume_Å3_per_atom": 10.9, "magnetic_order": "none", "formation_energy_with_spin_orbit_eV_per_atom": -0.677, "band_gap_with_spin_orbit_eV": 0.0, "states_at_fermi_level_with_spin_orbit_per_eV_per_atom": 0.16, "dimensions_of_bonding": 3, "is_polar": false, "nearest_neighbours_Å": {"B–B": 1.7, "Ir–B": 2.24, "La–B": 2.98}, "neighbours": {"La": "20 B at 2.98 to 3.06 Å, 2 Ir at 3.12 Å and 3 La (1 at 3.92 and 2 at 3.94 Å)", "Ir": "8 B (6 at 2.24 and 2 at 2.25 Å) and 4 La at 3.12 Å", "B1": "4 B (1 at 1.70, 1 at 1.76 and 2 at 1.80 Å), 1 Ir at 2.24 Å and 4 La (2 at 3.00 and 2 at 3.06 Å)", "B2": "4 B (1 at 1.71, 1 at 1.77 and 2 at 1.80 Å), 1 Ir at 2.25 Å and 4 La (2 at 2.99 and 2 at 3.04 Å)", "B3": "5 B (1 at 1.70, 1 at 1.76 and 3 at 1.77 Å) and 4 La at 3.02 Å", "B4": "4 B (1 at 1.71, 1 at 1.77 and 2 at 1.80 Å), 1 Ir at 2.24 Å and 4 La at 2.98 to 3.06 Å"}, "lowest_mixture_of_other_formulas": [{"formula": "LaB6", "space_group": "Pm-3m", "share_of_atoms": 0.808, "formation_energy_eV_per_atom": -0.628, "structure_is_from": "the Materials Project"}, {"formula": "LaIr2B2", "space_group": "Fddd", "share_of_atoms": 0.192, "formation_energy_eV_per_atom": -0.848, "structure_is_by_analogy": true}], "energy_above_that_mixture_meV_per_atom": -7}, "notes_on_the_results": {"notes": ["The relaxed crystal is itself among the listed phases, one from Alexandria.", "No moments survive from a start with parallel spins."]}, "run_times": {"relaxation_and_ground_state": ["The learned potential PET-MAD, first guess at the structure, which DFT may not use (26 atoms): 15 s on 4 vCPUs (AMD EPYC).", "r²SCAN single point, 2 runs (26 atoms): 19 s (126 k-points, light settings) and 26 s (32 k-points, spin-polarised) on 4 vCPUs (AMD EPYC).", "r²SCAN single point, 2 runs (26 atoms): 11 s (126 k-points, spin-polarised, light settings) and 13 s (288 k-points) on 16 vCPUs.", "r²SCAN relaxation (26 atoms, 140 k-points, 5 steps): 18 s on 16 vCPUs (AMD EPYC).", "r²SCAN single point with band energies (26 atoms, 180 k-points, bands at 156 k-points): 23 s on 16 vCPUs (AMD EPYC).", "r²SCAN single point with density of states (26 atoms, 64 k-points, 512-point k-mesh for the density of states): 12 s on 16 vCPUs (AMD EPYC).", "r²SCAN+SOC single point with density of states (26 atoms, 64 k-points, 512-point k-mesh for the density of states): 54 s on 16 vCPUs (AMD EPYC).", "Together these used 39 vCPU-minutes."]}}